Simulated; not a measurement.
{"formula": "NaLiHgO2", "space_group": "P3m1", "property": "relaxed structure and formation energy", "method": {"name": "r²SCAN", "program": "dft", "known_error": "On oxides and halides in our tests, it missed measured formation enthalpies by 0.07 eV per atom and volumes by 1% on average. Its competing phases and elements may have used any of our builds. Put on one zero, their energies agreed within 0.13 meV per atom in nine of ten, but about one magnetic run in fifty ended in another state."}, "notes": ["A learned potential took the relaxation's first steps, and DFT finished it. No distortion of lower symmetry was looked for, except any that an order of spins or orbitals brings, so the crystal may be unstable against one.", "The values with spin–orbit coupling rest on a further run, with no atom moved. All the others leave it out.", "The hull is built from a list of measured and predicted phases of these elements, in the same method. Most of those were relaxed by a learned potential and then loosely by DFT, which in a few left the potential's cell as it was.", "A label such as O1 counts that element's sites, in the structure's order.", "The formation energy is relative to bcc Na, bcc Li, solid Hg and O₂ molecules."], "caution": "Some of these results are doubtful; see the notes after them.", "values": {"formation_energy_eV_per_atom": -1.178, "energy_above_hull_meV_per_atom": 165, "cohesive_energy_eV_per_atom": 2.94, "band_gap_eV": 0.54, "gap_is_direct": true, "least_direct_gap_eV": 0.54, "density_g_per_cm3": 6.91, "volume_Å3_per_atom": 12.63, "magnetic_order": "none", "formation_energy_with_spin_orbit_eV_per_atom": -1.181, "band_gap_with_spin_orbit_eV": 0.54, "least_direct_gap_with_spin_orbit_eV": 0.54, "dimensions_of_bonding": 3, "is_polar": true, "nearest_neighbours_Å": {"Li–O": 1.95, "Hg–O": 2.18, "Na–O": 2.32}, "neighbours": {"Na": "6 O (3 at 2.32 and 3 at 2.56 Å) [NaO₆ octahedron, uneven bonds, angles 82 to 93°]", "Li": "3 O at 1.95 Å, 3 Na at 2.65 Å and 3 Hg at 2.83 Å [LiO₃ trigonal plane]", "Hg": "4 O (1 at 2.18 and 3 at 2.34 Å) and 3 Li at 2.83 Å [HgO₄, with angles of 93 and 123°]", "O1": "3 Na at 2.32 Å and 3 Hg at 2.34 Å", "O2": "3 Li at 1.95 Å, 1 Hg at 2.18 Å and 3 Na at 2.56 Å"}, "shortest_distances_of_other_pairs_Å": {"Na–Hg": 3.21, "Na–Na": 3.38, "Li–Li": 3.38, "Hg–Hg": 3.38}, "lowest_mixture_of_other_formulas": [{"formula": "Li2HgO2", "space_group": "I4/mmm", "share_of_atoms": 0.5, "formation_energy_eV_per_atom": -1.479, "structure_is_from": "our own calculations"}, {"formula": "Na2HgO2", "space_group": "I4/mmm", "share_of_atoms": 0.5, "formation_energy_eV_per_atom": -1.207, "structure_is_from": "the Materials Project"}], "energy_above_that_mixture_meV_per_atom": 165}, "structure": {"cell": {"a": 3.377, "c": 6.392}, "sites": [["Na", "1a", 0, 0, 0], ["Li", "1b", "1/3", "2/3", 0.2798], ["Hg", "1c", "2/3", "1/3", 0.6014], ["O", "1b", "1/3", "2/3", 0.8026], ["O", "1c", "2/3", "1/3", 0.2603]], "relaxed_in": "r²SCAN", "before_relaxation": {"source": "a guess, made by putting other elements into a structure that a learned potential had relaxed, and scaling its cell", "space_group": "P3m1", "cell": {"a": 3.432, "c": 6.363}, "sites": [["Na", "1a", 0, 0, 0], ["Li", "1b", "1/3", "2/3", 0.2805], ["Hg", "1c", "2/3", "1/3", 0.6071], ["O", "1b", "1/3", "2/3", 0.7768], ["O", "1c", "2/3", "1/3", 0.2601]]}}, "notes_on_the_results": {"notes": ["With a gap as narrow as this crystal's, r²SCAN can put the wrong valley lowest, as it does in Ge.", "Through its 6 O, Na shares edges with 6 Na, 3 Li and 3 Hg, and corners with 3 Li and 6 Hg. Through its 3 O, Li shares edges with 3 Na, and corners with 3 Na, 6 Li (Li–O–Li 120°) and 3 Hg. Through its 4 O, Hg shares edges with 3 Na, and corners with 6 Na, 3 Li and 6 Hg (Hg–O–Hg 93°).", "Another structure of this formula, one from our own calculations in space group P4/nmm, lies 163 meV per atom below the crystal. That structure has a formation energy of −1.341 eV per atom and 14.6 Å³ per atom, and is listed with 10 atoms in its primitive cell. On its own mesh of k-points, that structure's gap is 2.6 eV in r²SCAN.", "No moments survive from a start with parallel spins.", "The band gap is direct, at Γ.", "At its size, the gap in r²SCAN is typically 20 to 40% too narrow, by our tests, and can be under half the real one."]}, "run_times": {"relaxation_and_ground_state": ["The learned potential PET-MAD, first guess at the structure, which DFT may not use (5 atoms): 9 s on 4 vCPUs (AMD EPYC).", "r²SCAN single point, 4 runs (5 atoms): from 4 s (243 k-points) to 18 s (864 k-points) on 4 vCPUs (Intel Xeon), summing to 55 s.", "r²SCAN relaxation (5 atoms, 375 k-points, 6 steps): 9 s on 4 vCPUs (Intel Xeon).", "r²SCAN single point with band energies, 2 runs (5 atoms, 405 k-points): 6 s (bands at 3 k-points) and 10 s (bands at 238 k-points) on 4 vCPUs (Intel Xeon).", "r²SCAN+SOC single point with band energies (5 atoms, 243 k-points, bands at 8 k-points): 8 s on 4 vCPUs (Intel Xeon).", "Together these used 6.5 vCPU-minutes."]}}